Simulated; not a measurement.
{"formula": "Ba2GeS5", "space_group": "Cm", "property": "electric field gradients and quadrupole couplings", "method": {"name": "r²SCAN+rVV10", "program": "dft", "known_error": "In our tests on 74 crystals, 83 quadrupole couplings of various elements lay typically 10% from the measured ones, and within 25% four times in five, though small ones can be far off."}, "notes": ["The gradients are for atoms at rest. Vzz is the tensor's principal value of largest size. A coupling is the size of eQVzz/h, for the isotope's tabulated quadrupole moment Q (Stone, IAEA, INDC(NDS)-0833, 2021). A site's number counts its element's sites in the structure's order.", "The remaining notes are on the crystal's structure and ground state.", "The gap in r²SCAN+rVV10 is typically 20 to 30% too narrow, by our tests."], "caution": "Some of these results are doubtful; see the notes after them.", "values": {"sites": {"Ba": {"Vzz_1e21_V_per_m2": 2.55, "asymmetry": 0.58, "isotope": "137Ba", "quadrupole_coupling_size_MHz": 14.5, "highest_NQR_line_MHz": 7.67}, "Ge": {"Vzz_1e21_V_per_m2": 7.47, "asymmetry": 0.39, "isotope": "73Ge", "quadrupole_coupling_size_MHz": 35.4, "highest_NQR_line_MHz": 5.82}, "S1": {"Vzz_1e21_V_per_m2": 12.9, "asymmetry": 0.11, "Vzz_axis": "towards a neighbouring Ge", "isotope": "33S", "quadrupole_coupling_size_MHz": 21.7, "highest_NQR_line_MHz": 10.8}, "S2": {"Vzz_1e21_V_per_m2": 28.4, "asymmetry": 0.02, "Vzz_axis": "towards a neighbouring S", "isotope": "33S", "quadrupole_coupling_size_MHz": 47.7, "highest_NQR_line_MHz": 23.8}, "S3": {"Vzz_1e21_V_per_m2": 21.2, "asymmetry": 0.91, "Vzz_axis": "at 13° to its shortest bond (to S)", "isotope": "33S", "quadrupole_coupling_size_MHz": 35.5, "highest_NQR_line_MHz": 20.1}, "S4": {"Vzz_1e21_V_per_m2": 15.0, "asymmetry": 0.06, "Vzz_axis": "towards a neighbouring Ge", "isotope": "33S", "quadrupole_coupling_size_MHz": 25.2, "highest_NQR_line_MHz": 12.6}}}, "structure": {"cell": {"a": 8.3, "b": 10.153, "c": 6.485, "beta": 127.5}, "sites": [["Ba", "4b", 0, 0.2395, 0], ["Ge", "2a", 0.4899, 0, 0.365], ["S", "2a", 0.2433, 0, 0.9458], ["S", "2a", 0.751, 0, 0.079], ["S", "2a", 0.7989, 0, 0.4328], ["S", "4b", 0.4846, 0.1945, 0.5062]], "relaxed_in": "r²SCAN+rVV10", "starting_structure": "a calculated one from the Alexandria database"}, "ground_state": {"method": "r²SCAN+rVV10", "program": "dft", "energy_above_hull_meV_per_atom": 88, "magnetic_order": "none"}, "notes_on_the_results": {"notes": ["By Löwdin's projections, S2's p orbital along the axis of Vzz holds 1.01 electrons, and the two across it 1.74 each on average; S3's p orbital along the axis of Vzz holds 1.07 electrons, and the two across it 1.63 each on average; S4's p orbital along the axis of Vzz holds 1.28 electrons, and the two across it 1.70 each on average. These counts move charge from anions to cations, so they compare only between sites with like neighbours, and to about 0.03 electron. In our tests such counts followed large changes of a gradient, but not always those of about 10%.", "Where the asymmetry is near 1, Vzz's sign and axis say little."]}, "run_times": {"this_property": ["r²SCAN+rVV10 single point with electric field gradients (8 atoms, 192 k-points): 29 s on 4 vCPUs (AMD EPYC).", "r²SCAN+rVV10 single point (8 atoms, 192 k-points): 22 s on 4 vCPUs (AMD EPYC).", "Together these used 3.4 vCPU-minutes."]}}